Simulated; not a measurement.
{"formula": "AgTe2Se3", "space_group": "I4/mmm", "property": "relaxed structure and formation energy", "method": {"name": "r²SCAN+rVV10", "program": "dft", "known_error": "On layered crystals in our tests, it missed measured formation enthalpies by 0.08 eV per atom and volumes by 1.9% on average. Its competing phases and elements may have used any of our builds. Put on one zero, their energies agreed within 0.13 meV per atom in nine of ten, but about one magnetic run in fifty ended in another state."}, "notes": ["A learned potential took the relaxation's first steps, and DFT finished it. No distortion of lower symmetry was looked for, except any that an order of spins or orbitals brings, so the crystal may be unstable against one.", "The values with spin–orbit coupling rest on a further run, with no atom moved. All the others leave it out.", "The hull is built from a list of measured and predicted phases of these elements, in the same method. Most of those were relaxed by a learned potential and then loosely by DFT, which in a few left the potential's cell as it was.", "In our tests the cohesive energies of 22 transition metals missed by 0.4 eV per atom on average, and a compound carries its elements' errors in proportion.", "The states at the Fermi level are averaged over about 0.1 eV.", "A label such as Se1 counts that element's sites, in the structure's order.", "The formation energy is relative to fcc Ag, trigonal Te and trigonal Se.", "Our list of phases has no other structure of this formula, so none was compared."], "caution": "Some of these results are doubtful; see the notes after them.", "values": {"formation_energy_eV_per_atom": -0.009, "energy_above_hull_meV_per_atom": 44, "cohesive_energy_eV_per_atom": 2.72, "band_gap_eV": 0.0, "states_at_fermi_level_per_eV_per_atom": 0.45, "unenhanced_sommerfeld_coefficient_mJ_per_K2_per_mol_of_atoms": 1.07, "density_g_per_cm3": 6.53, "volume_Å3_per_atom": 25.43, "magnetic_order": "none", "formation_energy_with_spin_orbit_eV_per_atom": -0.009, "band_gap_with_spin_orbit_eV": 0.0, "states_at_fermi_level_with_spin_orbit_per_eV_per_atom": 0.45, "dimensions_of_bonding": 2, "is_polar": false, "nearest_neighbours_Å": {"Ag–Se": 2.67, "Te–Se": 2.8}, "neighbours": {"Ag": "6 Se (2 at 2.67 and 4 at 2.89 Å) [AgSe₆ octahedron]", "Te": "5 Se (1 at 2.80 and 4 at 2.89 Å) [TeSe₅ square pyramid]", "Se1": "2 Te at 2.80 Å and 4 Ag at 2.89 Å", "Se2": "1 Ag at 2.67 Å and 4 Te at 2.89 Å"}, "lowest_mixture_of_other_formulas": [{"formula": "AgSe2", "space_group": "Pa-3", "share_of_atoms": 0.5, "formation_energy_eV_per_atom": -0.088, "structure_is_by_analogy": true}, {"formula": "Te2Se", "space_group": "C2", "share_of_atoms": 0.5, "formation_energy_eV_per_atom": -0.019, "structure_is_from": "our own calculations"}], "energy_above_that_mixture_meV_per_atom": 44}, "structure": {"cell": {"a": 4.089, "c": 18.257}, "sites": [["Ag", "2a", 0, 0, 0], ["Te", "4e", 0, 0, 0.3468], ["Se", "2b", 0, 0, 0.5], ["Se", "4e", 0, 0, 0.1463]], "relaxed_in": "r²SCAN+rVV10", "before_relaxation": {"source": "a calculated one from the Alexandria database", "space_group": "I4/mmm", "cell": {"a": 4.165, "c": 18.415}, "sites": [["Ag", "2a", 0, 0, 0], ["Te", "4e", 0, 0, 0.348], ["Se", "2b", 0, 0, 0.5], ["Se", "4e", 0, 0, 0.1453]]}}, "notes_on_the_results": {"notes": ["In a separate calculation of its elastic constants at 0 K, a strain lowered the structure's energy, so it came out mechanically unstable. These values are for it undistorted.", "Through its 6 Se, Ag shares edges with 4 Ag and 8 Te, and corners with 4 Ag (Ag–Se–Ag 180°). Through its 5 Se, Te shares edges with 4 Ag and 4 Te, and corners with 5 Te (Te–Se–Te 175 to 180°).", "The strongest bonds, judged by their lengths, form layers, and the shortest contact between those is Te–Se at 3.66 Å.", "The relaxed crystal is itself among the listed phases, one from Alexandria.", "No lower state came from starting with parallel spins. The first, coarse run had moments, which died in the relaxation."]}, "run_times": {"relaxation_and_ground_state": ["The learned potential PET-MAD, first guess at the structure, which DFT may not use (6 atoms): 17 s on 4 vCPUs (AMD EPYC).", "r²SCAN+rVV10 single point, 4 runs (6 atoms): from 7 s (243 k-points, light settings) to 12 s (243 k-points, spin-polarised, light settings) on 4 vCPUs (AMD EPYC), summing to 39 s.", "r²SCAN+rVV10 relaxation, 3 runs (6 atoms): from 11 s (576 k-points, 6 steps) to 14 s (243 k-points, spin-polarised, 7 steps) on 16 vCPUs (AMD EPYC), summing to 37 s.", "r²SCAN+rVV10 single point with band energies (6 atoms, 400 k-points, bands at 157 k-points): 7 s on 16 vCPUs (AMD EPYC).", "r²SCAN+rVV10 single point with density of states (6 atoms, 147 k-points, 1,176-point k-mesh for the density of states): 16 s on 4 vCPUs (AMD EPYC).", "r²SCAN+rVV10+SOC single point with density of states (6 atoms, 147 k-points, 1,176-point k-mesh for the density of states): 16 s on 16 vCPUs (AMD EPYC).", "Together these used 21 vCPU-minutes."]}}